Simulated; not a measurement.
{"formula": "Ca5YAg6", "space_group": "Cmmm", "property": "Bader charges", "method": {"name": "r²SCAN, with Bader's analysis of the density", "program": "our DFT code", "known_error": "In our tests on over 100 crystals, our DFT code's and VASP's mean charges of an element differed by 0.01 e in the median, and by about 0.3 e at most, in perchlorates, where our DFT code's match a calculation with all the electrons."}, "notes": ["A Bader charge is not an oxidation state: in a salt it's usually smaller, and in an alloy it also counts how the atoms share the space.", "Our own script averages the atoms' charges, and gives any maximum of the density on a bond between two like atoms of a non-metal or metalloid to those atoms.", "Electrons between the atoms, as in an electride, count as an atom's unless the density has a maximum there."], "structure": {"cell": {"a": 5.198, "b": 15.642, "c": 7.301}, "sites": [["Ca", "2a", 0, 0, 0], ["Ca", "4i", 0, 0.3343, 0], ["Ca", "4j", 0, 0.3315, 0.5], ["Y", "2d", 0, 0, 0.5], ["Ag", "4l", 0, 0.5, 0.2683], ["Ag", "8n", 0, 0.1613, 0.2534]], "relaxed_in": "r²SCAN", "starting_structure": "a calculated one from the Alexandria database"}, "values": {"mean_charges_e": {"Ca": 1.33, "Y": 1.57, "Ag": -1.37}, "mean_basin_volumes_Å3": {"Ca": 15.1, "Y": 17.6, "Ag": 34.0}}, "ground_state": {"method": "r²SCAN", "program": "our DFT code", "energy_above_hull_meV_per_atom": 27, "magnetic_order": "none"}, "run_times": {"this_property": ["Our DFT code, r²SCAN single point with Bader charges (12 atoms, 320 k-points): 16 s on 16 vCPUs (AMD EPYC)."]}}